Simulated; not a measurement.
{"formula": "WFe2Ni", "space_group": "P4/mmm", "property": "magnetic ground state among collinear orders", "method": {"name": "r²SCAN", "program": "dft", "known_error": "On metals of V to Ni other than oxides and halides in our tests, it told rightly whether a magnet has a net moment or is an antiferromagnet in 82 of 96, made strong magnets' net moments 14% too large on average, and gave moments to 13 of 22 that have no magnetic order. Its competing phases and elements may have used any of our builds. Put on one zero, their energies agreed within 0.13 meV per atom in nine of ten, but about one magnetic run in fifty ended in another state."}, "notes": ["The moments are spins alone, and a site's is that within a sphere whose radius is about 0.4 of its atom's shortest bond.", "The values with spin–orbit coupling rest on a further run, with no atom moved and the spins started along c. All the others leave it out.", "Moments that are too large can reverse the polarisation's sign, as they do in iron.", "r²SCAN puts the magnetic metals Cr, Fe and Co too low in energy beside many of their compounds, so one that has been made can seem unstable, most of all where that element is among its competing phases.", "In our tests r²SCAN made most magnetic metals' net moments too large, a few by over half. A weak moment can be several times too large, and even a large one may not be real."], "caution": "Some of these results are doubtful; see the notes after them.", "values": {"magnetic_order": "ferrimagnetic", "kind_of_order_is_decided_in_this_method": true, "net_moment_μB_per_formula_unit": 2.02, "magnetisation_T": 0.5, "site_moments_μB": {"W": -0.63, "Fe": 1.73, "Ni": -0.4}, "spin_polarisation_at_fermi_level_percent": -58, "with_spin_orbit": {"sizes_of_spin_moments_μB": {"W": 0.62, "Fe": 1.74, "Ni": 0.39}, "net_spin_moment_μB_per_formula_unit": 2.07}, "without_it_on_the_same_k_points": {"sizes_of_spin_moments_μB": {"W": 0.63, "Fe": 1.73, "Ni": 0.4}, "net_spin_moment_μB_per_formula_unit": 2.03}, "list_of_orders": [{"order": "the ground state's order (spins opposed in none of the Fe–Fe pairs at 2.55 Å, all of the Fe–W pairs at 2.57 Å and none of the Fe–Fe pairs at 3.66 Å)", "energy_meV_per_magnetic_atom": 0}, {"order": "spins opposed in none of the Fe–Fe pairs at 2.55 Å and all at 3.66 Å (no moment on W)", "energy_meV_per_magnetic_atom": 42}, {"order": "spins opposed in half of the Fe–Fe pairs at 2.55 Å and none at 3.66 Å (no moment on W and 2.1 μB on Fe)", "energy_meV_per_magnetic_atom": 51}, {"order": "spins opposed in all of the Fe–Fe pairs at 2.55 Å and none at 3.66 Å (no moment on W and 2.3 μB on Fe)", "energy_meV_per_magnetic_atom": 104}]}, "structure": {"cell": {"a": 3.6, "c": 3.66}, "sites": [["W", "1a", 0, 0, 0], ["Fe", "2e", 0, 0.5, 0.5], ["Ni", "1c", 0.5, 0.5, 0]], "relaxed_in": "r²SCAN", "starting_structure": "a calculated one from the Alexandria database"}, "ground_state": {"method": "r²SCAN", "program": "dft", "energy_above_hull_meV_per_atom": 254}, "notes_on_the_results": {"notes": ["By their coarse meshes of k-points, the list's energies can be several meV off.", "The polarisation is averaged over about 0.1 eV, and is negative since it favours the minority spin.", "This is the lowest state found from 15 collinear starts. The list's distances and energies, per Fe, are from rougher runs with fewer k-points, on the structure relaxed from parallel spins. Some spins of a parallel start turned over by themselves, so there is no relaxed parallel state to compare with. The list leaves out further states, from +55 up."]}}